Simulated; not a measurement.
{"property": "formation energy and charge levels of a defect in a 2D semiconductor or insulator", "host": "monolayer h-BN (honeycomb)", "formula": "BN", "defect": "an adatom of Ag", "symbol": "Ag_ad", "series": ["Adatoms on monolayer h-BN, with what is put in changing", "Monolayers with Ag as an adatom, with the host changing"], "method": "Plane-wave PAW DFT in our DFT code, on a free-standing monolayer that repeats only in its plane, with no symmetry and no vibrations. r²SCAN+rVV10 made 86 rough relaxations in a cell of 50 sites at one k-point, from different sites, remade bonds, random moves and net spins, and from the lowest neutral shapes among 120 relaxations in the learned potential PET-MAD and in another. r²SCAN+rVV10 relaxed the lowest few at each charge in the main cell of 162 sites at Γ, and HSE06, which has no dispersion here, relaxed the lowest few of those, and each charge's shape at the next. r²SCAN+rVV10 also tried HSE06's lowest. rev-vdW-DF2 relaxed only r²SCAN+rVV10's lowest, or failing that HSE06's. Each of these three functionals has its own lattice, which is held. Forces were brought under 0.025 eV/Å. The charges from −2 to +2 were tried. The screened hybrid is a single point on HSE06's structure. It is r²SCAN with a share of exact exchange that follows the sheet's calculated screening, from 18% at short range to 100% at long range. Spin–orbit coupling is only in the values that name it, which are single points with any moment along the normal. Each listed charge's lowest state in the main cell was tested by our DFT code's search for lower electronic states. A charged cell is corrected to a lone defect by our own form of the dielectric-slab correction (after Komsa and others, Phys. Rev. X 4, 031044), with r²SCAN+rVV10's static polarisabilities and the far atoms' potentials.", "lab_check_and_known_error": "This kind missed its lab check for levels, sites and ionisation energies, and passed it for the type of doping. The levels were measured by tunnelling in Mo and W dichalcogenides on substrates, while these sheets are free, and are themselves uncertain by 0.1 to 0.35 eV. With spin–orbit shifts added, HSE06's one-electron levels missed 21 measured depths by 0.30 eV on average (14% of the gap, against a mark of 10%), mostly by being shallower, and ordered 87% of clearly different pairs rightly. Its charge transition levels missed 12 by 0.29 eV (15%), the screened hybrid's by 0.27 (14%), and both ordered only 55% rightly. HSE06 had the measured type of doping in 24 of 26 cases, and the site, shape or spin in 10 of 14, some of them measured on thicker crystals, and two hosts' ionisation energies missed by 3% on average. Before doubtful measurements were set aside those were 25 of 29, 10 of 15 and, for three hosts, 6%. No formation energy was checked against a measurement. In r²SCAN+rVV10, and mostly in Mo and W dichalcogenides, a cell about twice as large moved formation energies and levels by 0.02 eV on average (under 1% of the mean energy or gap), though a shallow carrier's can move by 0.2. In that functional VASP repeated 49 formation energies to 0.02 eV on average (0.7% of their mean size), and 99 levels to under 0.01 eV (0.3% of the gap). In 59 cases from across this kind, a search with three times the starts found an HSE06 state that was over 0.1 eV lower (4% of a typical gap) at 10 of 195 charges, by up to 0.85 eV, though at none in a Mo or W dichalcogenide.", "definitions": "A defect counts as named while its guests stay near their sites and no other atom leaves its own by most of a bond. Other defects of the same atoms, such as swaps, weren't searched in full. Charge transition levels are thermodynamic, between the lowest shapes and spins found at each charge, and include the weakly screened energy of charging a sheet in vacuum. Of the band gaps, only the screened hybrid's and G₀W₀'s have that energy too, so a level just beyond another method's edge (a negative depth) can be inside a free sheet's gap. The screened hybrid's depths can be a few tenths of an eV too large, as its gap is mostly wider than G₀W₀'s and lacks spin–orbit coupling. A substrate or a dielectric would narrow the gap, and make donors and acceptors shallower. A carrier spreads over the cell if its mean weight on the outer half of the atoms is over 60% of that on all. A charge that is only such a carrier isn't counted, and a method that doesn't hold a charge has no value for its levels. A defect that is positive at mid-gap acts as a donor, and one that is negative as an acceptor, while a neutral one may still be a deep trap. There two charges are given where a level lies within 0.1 eV, and a neutral defect's spread carrier counts as given up. The screening length is 2π times the in-plane polarisability. One-electron levels are Kohn–Sham eigenvalues above that method's valence band, aligned by the far atoms with no charge correction. They're among the ten bands on either side of the last filled one, less those that spread over the cell. Without spin or spin–orbit coupling each holds two electrons. HSE06's solid reservoirs have r²SCAN+rVV10's cells, which are scaled to its own minimum unless they hold layers, chains or molecules. In a limit that is rich in one of the host's elements, the monolayer sets the other's, and no further compound is considered. A method in which the monolayer is unstable against its elements has no such limits. Heights count from the bent sheet, and nearest atoms are in Å from the defect's middle, with z along the normal. Moments are Hirshfeld's. A small v is a vacancy.", "notes": ["The bottom of this sheet's conduction band is a weakly bound state near the vacuum level, so depths from it are less sure.", "Ag_ad(0) is counted, in r²SCAN+rVV10 and the runs that start from it, with another shape. There: One Ag lies 2.71 Å from the sheet's middle plane, in line with a site of N along the normal, with 1 N at 2.72 Å and 3 B at 3.08 (×2) and 3.09 Å.", "Ag_ad(-1) is counted, in r²SCAN+rVV10 and the runs that start from it, with another shape. There: One Ag lies 2.75 Å from the sheet's middle plane, in line with a site of B along the normal, with 1 B at 2.58 Å.", "At the charge +2, r²SCAN+rVV10 didn't hold a further hole at the defect.", "At the charge -2, r²SCAN+rVV10 didn't hold a further electron at the defect."], "host_values": {"lattice_constants_Å": {"HSE06": [2.495], "r²SCAN+rVV10": [2.499], "rev-vdW-DF2": [2.509]}, "bonds_in_HSE06_Å": {"B–N": [1.44]}, "band_gap_eV": {"HSE06": 5.67, "screened hybrid": 7.72, "r²SCAN+rVV10": 5.21, "rev-vdW-DF2": 4.36, "r²SCAN+rVV10 with spin–orbit coupling": 5.21, "G₀W₀ from r²SCAN, on HSE06's structure": 7.34}, "valence_band_from_the_vacuum_eV": {"HSE06": -6.57, "screened hybrid": -7.85, "r²SCAN+rVV10": -6.04, "rev-vdW-DF2": -5.97, "r²SCAN+rVV10 with spin–orbit coupling": -6.04}, "static_screening_length_in_r²SCAN+rVV10_Å": 8.6, "formation_energy_eV_per_formula_unit": {"HSE06": -2.67, "r²SCAN+rVV10": -2.69, "rev-vdW-DF2": -2.55}}, "formation_energy_when_neutral_eV": {"caution": "Some of these results are doubtful; see the notes after them.", "from fcc Ag": {"HSE06": 2.36, "r²SCAN+rVV10": 2.87, "rev-vdW-DF2": 2.57}, "notes_on_the_results": {"caution": ["At the charge 0, r²SCAN+rVV10 has another shape or spin than HSE06, and rev-vdW-DF2 starts from that."]}}, "energy_released_as_the_free_neutral_atom_joins_the_sheet_eV": {"HSE06": 0.02, "r²SCAN+rVV10": 0.3, "rev-vdW-DF2": 0.19}, "charge_with_the_Fermi_level_at_mid_gap": {"HSE06": "0", "screened hybrid": "0", "r²SCAN+rVV10": "0", "rev-vdW-DF2": "0"}, "charges_stable_within_the_gap": {"HSE06": [1, 0, -1], "screened hybrid": [1, 0, -1]}, "charge_transition_levels": [{"transition": "(+1/0)", "caution": "Some of these results are doubtful; see the notes after them.", "from_the_vacuum_eV": {"HSE06": -5.59, "screened hybrid": -5.52, "r²SCAN+rVV10": -5.53, "rev-vdW-DF2": -5.85, "r²SCAN+rVV10 with spin–orbit coupling": -5.53}, "above_the_valence_band_eV": {"HSE06": 0.98, "screened hybrid": 2.33, "r²SCAN+rVV10": 0.51, "rev-vdW-DF2": 0.12, "r²SCAN+rVV10 with spin–orbit coupling": 0.51}, "below_the_conduction_band_eV": {"HSE06": 4.69, "screened hybrid": 5.39, "r²SCAN+rVV10": 4.7, "rev-vdW-DF2": 4.24, "r²SCAN+rVV10 with spin–orbit coupling": 4.7}, "notes_on_the_results": {"caution": ["At the charge 0, r²SCAN+rVV10 has another shape or spin than HSE06, and rev-vdW-DF2 starts from that."]}}, {"transition": "(0/-1)", "caution": "Some of these results are doubtful; see the notes after them.", "from_the_vacuum_eV": {"HSE06": -1.69, "screened hybrid": -1.74, "r²SCAN+rVV10": -1.87, "rev-vdW-DF2": -2.35, "r²SCAN+rVV10 with spin–orbit coupling": -1.88}, "above_the_valence_band_eV": {"HSE06": 4.88, "screened hybrid": 6.11, "r²SCAN+rVV10": 4.17, "rev-vdW-DF2": 3.62, "r²SCAN+rVV10 with spin–orbit coupling": 4.16}, "below_the_conduction_band_eV": {"HSE06": 0.79, "screened hybrid": 1.61, "r²SCAN+rVV10": 1.04, "rev-vdW-DF2": 0.74, "r²SCAN+rVV10 with spin–orbit coupling": 1.04}, "notes_on_the_results": {"caution": ["In HSE06 and the screened hybrid electrons reach far into the cell's vacuum, so that state may not be bound. At the charge 0, r²SCAN+rVV10 has another shape or spin than HSE06, and rev-vdW-DF2 starts from that. At the charge -1, r²SCAN+rVV10 has another shape or spin than HSE06, and rev-vdW-DF2 starts from that."]}}], "agreement_of_the_methods": "HSE06, r²SCAN+rVV10 and rev-vdW-DF2 agree on the sign of the formation energy from the elements, and span 0.51 eV, or 18% of the largest. HSE06, screened hybrid, r²SCAN+rVV10 and rev-vdW-DF2 agree on its charge at mid-gap. From the vacuum, the 4 functionals' (+1/0) levels span 0.33 eV, or 6% of HSE06's gap. From the vacuum, the 4 functionals' (0/-1) levels span 0.66 eV, or 12% of HSE06's gap.", "states": [{"charge": 1, "method": "HSE06", "net_spin_μB": 0, "structure": "One Ag lies 2.21 Å from the sheet's middle plane, in a hollow, with 3 N at 2.59 Å and 3 B at 2.66 Å.", "Bader_charges_e": ["Ag +0.75"], "one_electron_levels_in_the_gap_eV": {"HSE06": ["1.62: empty, 83% on Ag, 11% on N, 6% on B", "4.95 (×2): empty, 41% on Ag, 33% on B, 25% on N", "5.58 (×3): empty, 61% on B, 28% on N, 11% on Ag"], "r²SCAN+rVV10 with spin–orbit coupling": ["0.88 (×2): empty", "4.25 (×2): empty", "4.31 (×2): empty", "4.87 (×2): empty", "4.92 (×4): empty", "5.08 (×4): empty"]}, "charge_correction_eV": 0.99, "nearest_atoms": ["Ag 0.00 0.00 2.30", "N 0.00 -1.43 0.15", "N 1.25 0.73 0.15", "N -1.25 0.73 0.14", "B 1.27 -0.72 0.08", "B -1.27 -0.72 0.07", "B 0.00 1.47 0.07"], "next_states_found": [{"higher_by_eV": {"HSE06": 0.01}, "net_spin_μB": 0, "structure": "One Ag lies 2.40 Å from the sheet's middle plane, in line with a site of N along the normal, with 1 N at 2.24 Å. The sheet bends by 0.3 Å across the cell."}]}, {"charge": 0, "method": "HSE06", "net_spin_μB": 1, "structure": "One Ag lies 3.79 Å from the sheet's middle plane, in a hollow, with 3 B at 3.95, 4.11 and 4.13 Å and 2 N at 4.00 and 4.02 Å. No covalent bond's length joins the Ag to the sheet.", "largest_moments_μB": ["Ag 0.93"], "Bader_charges_e": ["Ag +0.02"], "one_electron_levels_in_the_gap_eV": {"HSE06": ["1.69: up, filled, 94% on Ag", "3.35: down, empty, 91% on Ag, 5% on N"], "r²SCAN+rVV10 with spin–orbit coupling": ["1.74: filled", "3.04: empty", "5.10: empty", "5.16: empty"]}, "nearest_atoms": ["Ag 0.00 0.00 3.78", "B 0.99 -0.55 -0.01", "N -0.26 -1.27 -0.01", "N 0.99 0.89 -0.01", "B -1.50 -0.55 -0.01", "B -0.26 1.61 -0.01", "N -1.50 0.89 -0.01"]}, {"charge": -1, "method": "HSE06", "net_spin_μB": 0, "structure": "One Ag lies 3.63 Å from the sheet's middle plane, in line with a site of B along the normal, with 1 B at 3.63 Å. No covalent bond's length joins the Ag to the sheet.", "Bader_charges_e": ["Ag -0.81"], "one_electron_levels_in_the_gap_eV": {"HSE06": ["0.18 (×2): filled, 88% on N, 12% on B", "1.33 (×5): filled, 99% on Ag", "4.78: filled, 84% on Ag, 8% on B, 8% on N"], "r²SCAN+rVV10 with spin–orbit coupling": ["0.25 (×4): filled", "0.79 (×2): filled", "0.85 (×2): filled", "1.29 (×2): filled", "1.37 (×2): filled", "1.41 (×2): filled", "3.84 (×2): filled"]}, "charge_correction_eV": 1.15, "nearest_atoms": ["Ag 0.00 0.00 3.53", "B 0.05 -0.04 -0.09", "N 0.05 1.40 -0.13", "N -1.20 -0.76 -0.13", "N 1.30 -0.76 -0.13"]}], "lowest_neutral_shapes_of_the_search": [{"method": "r²SCAN+rVV10, roughly, in the small cell", "above_the_lowest_eV": 0.0, "net_spin_μB": 1, "structure": "One Ag lies 2.72 Å from the sheet's middle plane, in line with a site of N along the normal, with 1 N at 2.72 Å and 3 B at 3.06 and 3.09 (×2) Å."}, {"method": "r²SCAN+rVV10, roughly, in the small cell", "above_the_lowest_eV": 0.0, "net_spin_μB": 1, "structure": "One Ag lies 2.75 Å from the sheet's middle plane, with 1 N at 2.81 Å and 2 B at 2.95 and 3.13 Å."}, {"method": "r²SCAN+rVV10, roughly, in the small cell", "above_the_lowest_eV": 0.0, "net_spin_μB": 1, "structure": "One Ag lies 2.74 Å from the sheet's middle plane, in line with a site of B along the normal, with 1 B at 2.75 Å."}, {"method": "r²SCAN+rVV10, roughly, in the small cell", "above_the_lowest_eV": 0.01, "net_spin_μB": 1, "structure": "One Ag lies 2.74 Å from the sheet's middle plane, leaning from its nearest atom, with 1 B at 2.88 Å."}], "run_times": ["r²SCAN+rVV10 single point in our DFT code (50 atoms): 9 s on 4 vCPUs (AMD EPYC).", "r²SCAN+rVV10 rough relaxations of the search, up to eight in turn, in our DFT code, 17 runs (51 atoms): 38 to 5,297 s each on 4 vCPUs (AMD EPYC, Intel Xeon).", "relaxations with a learned potential, and not DFT (51 atoms): 2 s on one shared H100.", "relaxations with the learned potential PET-MAD, and not DFT (51 atoms): 163 s on 16 vCPUs (AMD EPYC).", "r²SCAN+rVV10 single point in our DFT code, 5 runs (162 to 163 atoms): 28 to 240 s each on 16 vCPUs (AMD EPYC, Intel Xeon).", "r²SCAN+rVV10 relaxation in our DFT code, 10 runs (163 atoms): 102 to 769 s each on 16 vCPUs (AMD EPYC, Intel Xeon).", "HSE06 single point in our DFT code (162 atoms): 16 s on one H200.", "HSE06 relaxation in our DFT code, 11 runs (163 atoms): 18 to 71 s each on one H200.", "HSE06 search for a lower electronic state in our DFT code, 3 runs (163 atoms): 27 to 40 s each on one H200.", "HSE06 search for a lower electronic state in our DFT code (163 atoms): 1,168 s on 16 vCPUs (Intel Xeon).", "r²SCAN+rVV10 search for a lower electronic state in our DFT code, 5 runs (163 atoms): 121 to 236 s each on 16 vCPUs (AMD EPYC, Intel Xeon).", "screened hybrid single point in our DFT code (162 atoms): 33 s on one H200.", "screened hybrid single point with a search for a lower electronic state in our DFT code, 3 runs (163 atoms): 46 to 85 s each on one H200.", "rev-vdW-DF2 single point in our DFT code (162 atoms): 27 s on 16 vCPUs (AMD EPYC).", "rev-vdW-DF2 relaxation with a search for a lower electronic state in our DFT code, 3 runs (163 atoms): 141 to 688 s each on 16 vCPUs (AMD EPYC, Intel Xeon).", "r²SCAN+rVV10 spin–orbit single point in our DFT code (162 atoms): 14 s on one H200.", "r²SCAN+rVV10 spin–orbit single point with a search for a lower electronic state in our DFT code, 3 runs (163 atoms): 13 to 24 s each on one H200."]}